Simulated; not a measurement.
{"series": "The I1 stacking fault on (0 0 0 1) in wurtzite crystals", "what_changes": "the crystal", "about": "These values are gathered from the members' own records, and the series may have further members that aren't given here. A pair of members is compared in the methods that have both. The methods disagree on it if two put it in opposite orders, each by more than any stated margin, and it's otherwise too close to tell if one is within that margin. Signs are counted likewise. A percentage is null where the mean size is within the margin. Agreement between methods doesn't show that they're right.", "quantities": [{"quantity": "the fault's energy, in mJ/m²", "methods_and_checks": ["r²SCAN relaxed a member in our DFT code, with plane waves and PAW, and any other functional is a single point on that structure, scaled to its own volume but for HSE06 and TASK. Against measured intrinsic, I2 and single Shockley faults in 20 semiconductors, the median error was 10% (6 mJ/m²) in r²SCAN, 11% in HSE06, 18% in PBEsol and 29% in LDA. r²SCAN missed by a factor of 1.7 to 4.6 in ZnO, where it was low, and in GaN, InN, BeO, ZnS and ZnSe, where it was high. Other stackings' energies weren't checked."], "members": [{"member": "BeO", "r2SCAN": 36.5, "HSE06": 42.4, "PBEsol": 33.6, "LDA": 31.0}, {"member": "BN", "r2SCAN": -126.0, "HSE06": -126.0, "PBEsol": -115.0, "LDA": -123.0}, {"member": "AlN", "r2SCAN": 106.0, "HSE06": 116.0, "PBEsol": 97.0, "LDA": 99.9}, {"member": "SiC", "r2SCAN": -29.1, "HSE06": -22.8, "PBEsol": -24.6, "LDA": -26.2, "r2SCAN in VASP": -29.4}, {"member": "ZnO", "r2SCAN": 34.1, "HSE06": 40.9, "PBEsol": 26.7, "LDA": 25.6}, {"member": "ZnS", "r2SCAN": -6.9, "HSE06": -3.6, "PBEsol": -7.3, "LDA": -9.4}, {"member": "GaN", "r2SCAN": 25.1, "HSE06": 34.5, "PBEsol": 20.4, "LDA": 18.8}, {"member": "GaP", "r2SCAN": -27.4, "HSE06": -23.2, "PBEsol": -24.4, "LDA": -26.7}, {"member": "GaAs", "r2SCAN": -28.6, "HSE06": -24.8, "PBEsol": -27.2, "LDA": -29.4}, {"member": "CdS", "r2SCAN": 6.0, "HSE06": 5.9, "PBEsol": 3.6, "LDA": 2.2}, {"member": "CdSe", "r2SCAN": 0.6, "HSE06": 0.3, "PBEsol": -1.6, "LDA": -3.1}, {"member": "InN", "r2SCAN": 42.0, "HSE06": 50.7, "PBEsol": 34.4, "LDA": 34.3}, {"member": "InP", "r2SCAN": -11.2, "HSE06": -9.7, "PBEsol": -11.5, "LDA": -13.5}, {"member": "InAs", "r2SCAN": -15.2, "HSE06": -13.8, "PBEsol": -16.2, "LDA": -18.2}], "agreement": {"margin": 2.0, "all methods": {"on_each_member's_sign": {"agree": 13, "disagree": 0, "too_close_to_tell": 1}, "on_each_pair's_order": {"agree": 86, "disagree": 0, "too_close_to_tell": 5}}, "HSE06 against r2SCAN": {"on_each_member's_sign": {"agree": 13, "disagree": 0, "too_close_to_tell": 1}, "on_each_pair's_order": {"agree": 87, "disagree": 0, "too_close_to_tell": 4}, "mean_difference": 4.35, "mean_absolute_difference_as_percent_of_the_mean_size": 12.5, "mean_absolute_difference_in_changes_between_members_as_percent_of_their_mean_size": 7.6}, "PBEsol against r2SCAN": {"on_each_member's_sign": {"agree": 13, "disagree": 0, "too_close_to_tell": 1}, "on_each_pair's_order": {"agree": 87, "disagree": 0, "too_close_to_tell": 4}, "mean_difference": -1.29, "mean_absolute_difference_as_percent_of_the_mean_size": 11.7, "mean_absolute_difference_in_changes_between_members_as_percent_of_their_mean_size": 10.8}, "LDA against r2SCAN": {"on_each_member's_sign": {"agree": 13, "disagree": 0, "too_close_to_tell": 1}, "on_each_pair's_order": {"agree": 88, "disagree": 0, "too_close_to_tell": 3}, "mean_difference": -3.11, "mean_absolute_difference_as_percent_of_the_mean_size": 11.5, "mean_absolute_difference_in_changes_between_members_as_percent_of_their_mean_size": 7.6}}}, {"quantity": "the narrowing of the gap in the repeated cell, in eV", "methods_and_checks": ["Repeating the fault confines an edge that it doesn't bind, which lessens a narrowing or makes it negative. A lone fault has no such part. r²SCAN relaxed a member in our DFT code, with plane waves and PAW, and any other functional is a single point on that structure, scaled to its own volume but for HSE06 and TASK. Against 12 measured falls of an exciton's energy at stacking faults, HSE06's narrowing had a median error of 23% (0.03 eV). It was within 15% for six of seven faults in 4H-SiC and 78% too large for the (4,1) fault, and 31 to 52% too small in GaN, ZnO and GaAs. Other boundaries' levels weren't checked. Cells half as long again moved five narrowings by 0.02 eV (14%) on average, and more than doubled 3C-SiC's, which is polar."], "members": [{"member": "BeO", "HSE06": 0.019, "r2SCAN": 0.019, "TASK": 0.025}, {"member": "BN", "HSE06": -0.051, "r2SCAN": -0.049, "TASK": -0.05}, {"member": "AlN", "HSE06": 0.051, "r2SCAN": 0.051, "TASK": 0.066}, {"member": "SiC", "HSE06": -0.04, "r2SCAN": -0.037, "TASK": -0.036}, {"member": "ZnO", "HSE06": 0.025, "r2SCAN": 0.021, "TASK": 0.03}, {"member": "ZnS", "HSE06": 0.005, "r2SCAN": 0.006, "TASK": 0.009}, {"member": "GaN", "HSE06": 0.028, "r2SCAN": 0.026, "TASK": 0.033}, {"member": "GaP", "HSE06": -0.015, "r2SCAN": -0.014, "TASK": -0.014}, {"member": "GaAs", "HSE06": -0.001, "r2SCAN": 0.0, "TASK": -0.003}, {"member": "CdS", "HSE06": 0.009, "r2SCAN": 0.01, "TASK": 0.013}, {"member": "CdSe", "HSE06": 0.006, "r2SCAN": 0.006, "TASK": 0.009}, {"member": "InN", "HSE06": 0.032, "r2SCAN": 0.025, "TASK": 0.036}, {"member": "InP", "HSE06": 0.005, "r2SCAN": 0.006, "TASK": 0.008}, {"member": "InAs", "HSE06": 0.003, "r2SCAN": 0.003, "TASK": 0.004}], "agreement": {"margin": 0.01, "all methods": {"on_each_member's_sign": {"agree": 8, "disagree": 0, "too_close_to_tell": 6}, "on_each_pair's_order": {"agree": 69, "disagree": 0, "too_close_to_tell": 22}}, "r2SCAN against HSE06": {"on_each_member's_sign": {"agree": 8, "disagree": 0, "too_close_to_tell": 6}, "on_each_pair's_order": {"agree": 69, "disagree": 0, "too_close_to_tell": 22}, "mean_difference": -0.000214, "mean_absolute_difference_as_percent_of_the_mean_size": 7.9, "mean_absolute_difference_in_changes_between_members_as_percent_of_their_mean_size": 8.6}, "TASK against HSE06": {"on_each_member's_sign": {"agree": 8, "disagree": 0, "too_close_to_tell": 6}, "on_each_pair's_order": {"agree": 70, "disagree": 0, "too_close_to_tell": 21}, "mean_difference": 0.00386, "mean_absolute_difference_as_percent_of_the_mean_size": 20.0, "mean_absolute_difference_in_changes_between_members_as_percent_of_their_mean_size": 12.5}}}]}